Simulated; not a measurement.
{"property": "hyperfine couplings of a paramagnetic defect, as ESR and ENDOR would see them", "host": "β-Ga₂O₃", "formula": "Ga2O3", "defect": "Fe on a site of Ga next to Zn on a site of Ga", "symbol": "Fe_Ga–Zn_Ga", "charge": 0, "spin_S": "2", "lies_on": "site 1 of Ga's 2 kinds (4 O at a mean 1.84 Å in the crystal) and site 2 of Ga's 2 kinds (6 O at a mean 2.00 Å in the crystal)", "method": "Every coupling is calculated by DFT, and not measured, in the plane-wave PAW program VASP 6.6.1 (a patched build), with the tensors as in Szász, Hornos, Marsman and Gali (Phys. Rev. B 88, 075202). Each is under its method's name: the screened hybrid HSE06; DD-PBE0, an unscreened hybrid with a share of 1/ε∞ = 0.265 of exact exchange (with ε∞ from r²SCAN in our DFT code); the meta-GGA r²SCAN; or the GGA PBEsol. With less exact exchange a trapped carrier tends to spread further. The cell has 170 sites, on r²SCAN's lattice from our DFT code, with the Γ point alone, a cutoff of 405 eV and the PAW files Fe_pv, Ga_d_GW, O and Zn_GW. The starting structure and the spin came from an earlier search over sites, shapes and spins, in r²SCAN and HSE06 in our DFT code. HSE06 relaxed it at that spin, aiming at forces under 0.05 eV/Å. Each method was then made self-consistent at that one structure and spin, from HSE06's orbitals. The contact term includes VASP's perturbative term for the core's polarisation at Fe and O, which VASP finds with a GGA's potential in every method. It leaves out the frozen core's polarisation at Ga and Zn. No zero-field splitting is given, since this method can't give one for spins on heavier atoms or on separate anions. The calculation is scalar-relativistic, with no spin–orbit coupling, and so has no g shift and no orbital term. It has no vibrations either. Nuclear spins, moments and abundances are from EasySpin's table, after Stone (IAEA INDC(NDS)-0658 and 0650). For Zn the quadrupole moment is from Stone's later table (INDC(NDS)-0833).", "lab_check": "For transition-metal guests' own nuclei, the method missed its check against 28 measured couplings: HSE06's median error in a coupling's size was 39%, with 8 within 30%. DD-PBE0's was 39%, r²SCAN's 51% and PBEsol's 48%. Even the 16 d³ and d⁵ ions of V to Fe, which have little orbital moment, were all too small in size in HSE06, by 30 to 57%. The 5 d⁷ and d⁸ ions of Co, Ni and Cu, whose orbital term is left out, were all too large, by 15 to 216%. For nuclei other than transition-metal guests' own, the method passed its check against 73 measured couplings of 45 centres: HSE06's median error in a coupling's size was 7%, with 65 within 30%. DD-PBE0's was 7%, r²SCAN's 10% and PBEsol's 19%. HSE06's median error in 16 measured quadrupole couplings' sizes was 8%, and 58 of 71 centres had the point group of their source's model. Signs weren't checked, and many of the measured values were read from abstracts or from others' tables. Another 8 measured centres have no finished calculation.", "known_error": "In tests in HSE06 on a few centres, the largest coupling of the atom with the most spin changed by up to 7% in a cell twice as large (5 centres, in SiC, AlN, Si₃N₄ and HfO₂), by up to 3% with a higher cutoff and finer grids (9 centres), and by under 1% when relaxed further (10). In the first two of those tests, weaker couplings changed by up to 11% and 6%. All of those were at the Γ point. For five more centres in smaller cells of InGaZnO₄, In₂O₃ and ZnO, three of them at a mean-value point, the higher cutoff and finer grids changed none by over 4%. In narrower gaps the spin reaches further, and the errors are larger: for Se⁺ in Si, in PBEsol, 512 sites on a mesh changed the nearest Si's coupling by about 20%, and a weaker one by over a factor of two. Each PAW file was tested on a few small radicals or free ions, against all-electron X2C in PySCF in the same functional, with the coupling's operator by our own code. Each isotope below has VASP's error in a for the worst test with s-like spin, and for the worst with pure p or d spin, whose a comes from polarisation alone, where there was such a test. Those errors are percentages of the all-electron HSE06 value, and a positive one lies on the side away from zero. With p or d spin, much of r²SCAN's and PBEsol's difference from HSE06 in a is this error in the core's treatment, so b and the atoms' spins compare the functionals more fairly. The field gradients weren't tested in that way. Quadrupole couplings of B, Zn, Ga, Ge and In may be somewhat off. Searching 61 defects again, with three times the random moves, found a lower state at 7 of their 183 stable charges (4%).", "definitions": "Couplings are for H = S·A·I, with the state's whole spin S, and include the sign of the isotope's magnetic moment. The isotropic part a is the contact term. The axial part b is half of the dipolar principal value of largest size, so an axial tensor has a + 2b along its axis and a − b across it. At g = 2, 28.0 MHz splits a line by 1 mT. Vzz is the electric field gradient's principal value of largest size, and η is |Vxx − Vyy|/|Vzz|. In the methods other than HSE06, b and Vzz are from the principal values whose axes lie nearest to HSE06's. An atom's spin is the net spin, in electrons, of all the space that is nearer to it than to any other atom, so a vacancy's is shared among its neighbours. The parts by angular momentum are those within its PAW sphere, which misses much of a diffuse orbital and can take in some of a neighbour's. Places are in Å from the defect's middle. They and the axes are in the Cartesian frame of the primitive cell below. A small v is a vacancy.", "notes": ["Another state, with S = 1, was relaxed too, and in HSE06 lies 0.22 eV above this one.", "Spin lies in the d shell of Fe. Except in high-spin d⁵ and octahedral d³, the missing orbital term can change its couplings by up to a factor of three, or even their sign."], "structure_in_HSE06": {"in_words": "One Zn lies on a 4-fold site of Ga, with 4 O at 1.90 to 2.03 Å. One Fe lies on a 6-fold site of Ga, with 6 O at 1.75 to 2.13 Å. Those two atoms are 3.37 Å apart.", "atoms_as_element_x_y_z_spin": ["Zn -0.07 0.75 -1.51 0.00", "Fe 0.07 -0.75 1.51 3.60", "O 0.37 0.62 0.47 0.04", "O -1.10 -0.82 -1.74 0.00", "O -1.08 2.34 -1.71 0.00", "O -1.82 -0.74 1.18 0.07", "O 1.36 0.77 -2.82 0.00", "O 0.41 -2.27 0.32 0.15", "O -0.10 -2.17 2.85 -0.01", "O 1.95 -0.74 2.17 0.03", "O -0.10 0.81 2.95 0.06"]}, "spin_on_all_atoms_by_element": {"HSE06": {"Fe": 3.6, "Ga": 0.03, "O": 0.36, "Zn": 0.0}, "DD-PBE0": {"Fe": 3.63, "Ga": 0.03, "O": 0.34, "Zn": 0.0}, "r²SCAN": {"Fe": 3.4, "Ga": 0.04, "O": 0.56, "Zn": 0.01}, "PBEsol": {"Fe": 3.15, "Ga": 0.05, "O": 0.78, "Zn": 0.02}}, "isotopes": {"⁵⁷Fe": {"I": "1/2", "γ/2π_MHz/T": 1.379, "natural_abundance_percent": 2.119, "tests_on_radicals": {"with pure d spin": {"all_electron_a_in_HSE06_MHz": -40.0, "VASP's_error_percent": {"HSE06": -3, "r²SCAN": 23, "PBEsol": 2}}}}, "⁶⁷Zn": {"I": "5/2", "γ/2π_MHz/T": 2.669, "Q_barn": 0.122, "natural_abundance_percent": 4.1, "tests_on_radicals": {"with s-like spin": {"all_electron_a_in_HSE06_MHz": 577, "VASP's_error_percent": {"HSE06": -2, "r²SCAN": -1, "PBEsol": 0}}, "VASP's_error_in_b_in_HSE06_percent": 3}}, "¹⁷O": {"I": "5/2", "γ/2π_MHz/T": -5.774, "Q_barn": -0.0256, "natural_abundance_percent": 0.038, "tests_on_radicals": {"with s-like spin": {"all_electron_a_in_HSE06_MHz": -275, "VASP's_error_percent": {"HSE06": 3, "r²SCAN": 15, "PBEsol": 6}}, "with pure p spin": {"all_electron_a_in_HSE06_MHz": -58.8, "VASP's_error_percent": {"HSE06": 5, "r²SCAN": 69, "PBEsol": 19}}, "VASP's_error_in_b_in_HSE06_percent": 2}}, "⁶⁹Ga": {"I": "3/2", "γ/2π_MHz/T": 10.248, "Q_barn": 0.171, "natural_abundance_percent": 60.108, "tests_on_radicals": {"with s-like spin": {"all_electron_a_in_HSE06_MHz": 1783, "VASP's_error_percent": {"HSE06": -1, "r²SCAN": -3, "PBEsol": 0}}, "with pure p spin": {"all_electron_a_in_HSE06_MHz": -310, "VASP's_error_percent": {"HSE06": 22, "r²SCAN": 31, "PBEsol": 5}}, "VASP's_error_in_b_in_HSE06_percent": -2}}}, "about_the_shells": "No symmetry was imposed on the runs. The approximate point group has those of the crystal's operations that keep the nearby atoms within 0.07 Å (0.2 Å in a flexible network, if its bonds match), and the main spins and their couplings within 15%, in HSE06 or on a mesh if one was run. Spins and tensors are averaged over it, since the supercell and its k-point often have less symmetry than the defect. Where they split like nuclei by more than that, the group found is too low. A shell is the nuclei of one element that lie about as far from the defect's middle and whose principal values match within about 5% of the largest, by symmetry or by chance. Its values are their mean, and its place, neighbours and axis are those of one of them. Only the defect's own atoms, those with the most spin and the most strongly coupled are given, and none that lies nearly as close to the defect's image in the next cell. The values are for one frozen structure, whose spin can be gathered on fewer atoms than ESR finds. A real centre that hops or tunnels between like distortions shows their average, and one on another of the host's sites may differ.", "approximate_point_group": "C1", "shells": [{"nucleus": "⁵⁷Fe", "count": 1, "role": "the defect's own and the one with the most spin in HSE06", "place_Å": "0.07 -0.75 1.51", "neighbours": "6 O at 1.75 to 2.13 Å", "spin_on_each_atom": {"HSE06": 3.603, "DD-PBE0": 3.627, "r²SCAN": 3.399, "PBEsol": 3.154}, "spin_in_its_sphere_in_HSE06": {"s": 0.013, "p": 0.02, "d": 3.537}, "isotropic_a_MHz": {"HSE06": -18.7, "DD-PBE0": -19.1, "r²SCAN": -14.8, "PBEsol": -14.7}, "core's_part_of_a_in_HSE06_MHz": -31.0, "axial_b_MHz": {"HSE06": -3.72, "DD-PBE0": -3.69, "r²SCAN": -3.93, "PBEsol": -4.12}, "principal_values_in_HSE06_MHz": [-26.1, -17.1, -12.8], "axis_of_b_in_HSE06": "0.16 0.75 -0.65"}, {"nucleus": "⁶⁷Zn", "count": 1, "role": "the defect's own", "place_Å": "-0.07 0.75 -1.51", "from_the_nearest_atom_with_the_most_spin_Å": 3.37, "neighbours": "4 O at 1.90 to 2.03 Å", "spin_on_each_atom": {"HSE06": 0.003, "DD-PBE0": 0.003, "r²SCAN": 0.007, "PBEsol": 0.016}, "spin_in_its_sphere_in_HSE06": {"s": 0.002, "p": 0.002, "d": -0.001}, "isotropic_a_MHz": {"HSE06": 1.55, "DD-PBE0": 1.6, "r²SCAN": 1.12, "PBEsol": 0.78}, "axial_b_MHz": {"HSE06": 0.25, "DD-PBE0": 0.24, "r²SCAN": 0.38, "PBEsol": 0.58}, "principal_values_in_HSE06_MHz": [2.05, 1.4, 1.21], "axis_of_b_in_HSE06": "-0.12 -0.39 0.91", "quadrupole_coupling_eQVzz/h_MHz": {"HSE06": 18.3, "DD-PBE0": 18.4, "r²SCAN": 18.5, "PBEsol": 18.6}, "η_in_HSE06": 0.32}, {"nucleus": "¹⁷O", "count": 1, "place_Å": "0.41 -2.27 0.32", "from_the_nearest_atom_with_the_most_spin_Å": 1.96, "neighbours": "2 Ga at 1.85 to 1.94 Å and 1 Fe at 1.96 Å", "spin_on_each_atom": {"HSE06": 0.146, "DD-PBE0": 0.144, "r²SCAN": 0.168, "PBEsol": 0.191}, "spin_in_its_sphere_in_HSE06": {"s": 0.009, "p": 0.118}, "isotropic_a_MHz": {"HSE06": -17.9, "DD-PBE0": -17.9, "r²SCAN": -20.8, "PBEsol": -18.0}, "core's_part_of_a_in_HSE06_MHz": 4.9, "axial_b_MHz": {"HSE06": -3.16, "DD-PBE0": -3.19, "r²SCAN": -3.02, "PBEsol": -2.5}, "principal_values_in_HSE06_MHz": [-24.2, -17.2, -12.3], "axis_of_b_in_HSE06": "-0.32 0.76 0.57", "quadrupole_coupling_eQVzz/h_MHz": {"HSE06": 4.66, "DD-PBE0": 4.68, "r²SCAN": 4.28, "PBEsol": 3.99}, "η_in_HSE06": 0.34}, {"nucleus": "¹⁷O", "count": 1, "place_Å": "0.37 0.62 0.47", "from_the_nearest_atom_with_the_most_spin_Å": 1.75, "neighbours": "1 Fe at 1.75 Å, 1 Zn at 2.03 Å and 1 Ga at 2.05 Å", "spin_on_each_atom": {"HSE06": 0.041, "DD-PBE0": 0.026, "r²SCAN": 0.134, "PBEsol": 0.224}, "spin_in_its_sphere_in_HSE06": {"s": 0.003, "p": 0.026}, "isotropic_a_MHz": {"HSE06": -7.23, "DD-PBE0": -7.33, "r²SCAN": -8.88, "PBEsol": -4.91}, "core's_part_of_a_in_HSE06_MHz": 1.51, "axial_b_MHz": {"HSE06": 9.37, "DD-PBE0": 9.63, "r²SCAN": 7.67, "PBEsol": 7.03}, "principal_values_in_HSE06_MHz": [-20.6, -12.6, 11.5], "axis_of_b_in_HSE06": "0.23 0.82 -0.52", "quadrupole_coupling_eQVzz/h_MHz": {"HSE06": -7.12, "DD-PBE0": -7.33, "r²SCAN": -5.61, "PBEsol": -4.14}, "η_in_HSE06": 0.55}, {"nucleus": "¹⁷O", "count": 1, "place_Å": "-0.10 0.81 2.95", "from_the_nearest_atom_with_the_most_spin_Å": 2.13, "neighbours": "3 Ga at 1.86 to 2.06 Å and 1 Fe at 2.13 Å", "spin_on_each_atom": {"HSE06": 0.06, "DD-PBE0": 0.059, "r²SCAN": 0.068, "PBEsol": 0.076}, "spin_in_its_sphere_in_HSE06": {"s": 0.005, "p": 0.048}, "isotropic_a_MHz": {"HSE06": -10.7, "DD-PBE0": -10.7, "r²SCAN": -12.3, "PBEsol": -11.6}, "core's_part_of_a_in_HSE06_MHz": 1.97, "axial_b_MHz": {"HSE06": -3.0, "DD-PBE0": -2.98, "r²SCAN": -3.22, "PBEsol": -3.21}, "principal_values_in_HSE06_MHz": [-16.7, -8.0, -7.39], "axis_of_b_in_HSE06": "-0.01 0.80 0.61", "quadrupole_coupling_eQVzz/h_MHz": {"HSE06": -2.2, "DD-PBE0": -2.19, "r²SCAN": -2.11, "PBEsol": -2.2}, "η_in_HSE06": 0.03}, {"nucleus": "¹⁷O", "count": 1, "place_Å": "-1.82 -0.74 1.18", "from_the_nearest_atom_with_the_most_spin_Å": 1.92, "neighbours": "2 Ga at 1.85 to 1.86 Å and 1 Fe at 1.92 Å", "spin_on_each_atom": {"HSE06": 0.071, "DD-PBE0": 0.069, "r²SCAN": 0.093, "PBEsol": 0.114}, "spin_in_its_sphere_in_HSE06": {"s": 0.006, "p": 0.052}, "isotropic_a_MHz": {"HSE06": -13.5, "DD-PBE0": -13.4, "r²SCAN": -15.9, "PBEsol": -14.0}, "core's_part_of_a_in_HSE06_MHz": 2.17, "axial_b_MHz": {"HSE06": 1.5, "DD-PBE0": 1.49, "r²SCAN": 1.78, "PBEsol": 2.01}, "principal_values_in_HSE06_MHz": [-16.4, -13.6, -10.5], "quadrupole_coupling_eQVzz/h_MHz": {"HSE06": 6.57, "DD-PBE0": 6.58, "r²SCAN": 6.18, "PBEsol": 5.92}, "η_in_HSE06": 0.27}, {"nucleus": "⁶⁹Ga", "count": 1, "place_Å": "0.05 2.32 1.57", "from_the_nearest_atom_with_the_most_spin_Å": 3.07, "neighbours": "6 O at 1.92 to 2.06 Å", "spin_on_each_atom": {"HSE06": 0.005, "DD-PBE0": 0.005, "r²SCAN": 0.006, "PBEsol": 0.008}, "spin_in_its_sphere_in_HSE06": {"s": 0.002, "p": 0.004, "d": 0.001}, "isotropic_a_MHz": {"HSE06": 10.2, "DD-PBE0": 10.3, "r²SCAN": 10.9, "PBEsol": 12.6}, "axial_b_MHz": {"HSE06": 1.13, "DD-PBE0": 1.12, "r²SCAN": 1.23, "PBEsol": 1.41}, "principal_values_in_HSE06_MHz": [12.5, 9.15, 9.08], "axis_of_b_in_HSE06": "-0.06 0.98 0.17", "quadrupole_coupling_eQVzz/h_MHz": {"HSE06": 19.0, "DD-PBE0": 19.1, "r²SCAN": 18.1, "PBEsol": 18.0}, "η_in_HSE06": 0.33}, {"nucleus": "¹⁷O", "count": 1, "place_Å": "1.95 -0.74 2.17", "from_the_nearest_atom_with_the_most_spin_Å": 1.99, "neighbours": "3 Ga at 1.88 to 2.12 Å and 1 Fe at 1.99 Å", "spin_on_each_atom": {"HSE06": 0.029, "DD-PBE0": 0.029, "r²SCAN": 0.041, "PBEsol": 0.049}, "spin_in_its_sphere_in_HSE06": {"s": 0.004, "p": 0.019}, "isotropic_a_MHz": {"HSE06": -8.54, "DD-PBE0": -8.55, "r²SCAN": -9.57, "PBEsol": -8.23}, "core's_part_of_a_in_HSE06_MHz": 0.83, "axial_b_MHz": {"HSE06": -1.3, "DD-PBE0": -1.3, "r²SCAN": -1.58, "PBEsol": -1.56}, "principal_values_in_HSE06_MHz": [-11.1, -7.98, -6.49], "axis_of_b_in_HSE06": "0.97 0.15 0.20", "quadrupole_coupling_eQVzz/h_MHz": {"HSE06": 2.27, "DD-PBE0": 2.27, "r²SCAN": 2.13, "PBEsol": 2.08}, "η_in_HSE06": 0.86}], "agreement_between_methods": {"about": "Each is against HSE06. The overlap is 1 − Σ|s − s′|/Σ(|s| + |s′|) over all atoms, and is 1 where their spins are the same. The counts and the mean are over the shells above that have a principal value of 5 MHz or more in HSE06, and the mean is of the changes' sizes, in the principal value whose axis lies nearest to that of HSE06's largest. DD-PBE0 has nearly HSE06's share of exact exchange in this host, so their agreement is little test.", "DD-PBE0": {"overlap_of_the_atoms'_spins": 0.99, "shells_with_the_same_sign_of_a": "7 of 7", "same_strongest_shell": true, "mean_change_in_the_largest_principal_value_percent": 1}, "r²SCAN": {"overlap_of_the_atoms'_spins": 0.95, "shells_with_the_same_sign_of_a": "7 of 7", "same_strongest_shell": false, "mean_change_in_the_largest_principal_value_percent": 11}, "PBEsol": {"overlap_of_the_atoms'_spins": 0.89, "shells_with_the_same_sign_of_a": "7 of 7", "same_strongest_shell": true, "mean_change_in_the_largest_principal_value_percent": 12}}, "host_crystal": {"space_group": "C2/m", "primitive_cell_Å": ["0.0000 3.0398 0.0000", "-1.3888 0.0000 5.6410", "6.1283 -1.5199 0.0022"], "supercell_matrix": [[-2, -2, -1], [-4, 1, 0], [1, -1, -2]], "nearest_image_Å": 12.6}, "run_times": ["a rough start in PBEsol or PBEsol+U, an HSE06 relaxation, and the couplings in HSE06 and then in the three other methods, in VASP (170 atoms): 11,819 s on 32 vCPUs (AMD EPYC).", "a rough start in PBEsol or PBEsol+U and an HSE06 relaxation of the other state, in VASP (170 atoms): 10,146 s on 32 vCPUs (AMD EPYC)."]}